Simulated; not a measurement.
{"formula": "Ca2SnBi5", "space_group": "Cmmm", "property": "relaxed structure and formation energy", "method": {"name": "r²SCAN+rVV10", "program": "dft"}, "notes": ["A learned potential took the relaxation's first steps, and DFT finished it. No distortion of lower symmetry was looked for, except any that an order of spins or orbitals brings, so the crystal may be unstable against one.", "The values with spin–orbit coupling rest on a further run, with no atom moved. All the others leave it out.", "The hull is built from a list of measured and predicted phases of these elements, in the same method. Most of those were relaxed by a learned potential and then loosely by DFT, which in a few left the potential's cell as it was.", "Without spin–orbit coupling, which lowers free atoms of Tl, Pb, Bi and Po, the cohesive energy is too high.", "The states at the Fermi level are averaged over about 0.1 eV.", "A label such as Bi1 counts that element's sites, in the structure's order.", "The formation energy is relative to fcc Ca, grey Sn and rhombohedral Bi.", "Our list of phases has no other structure of this formula, so none was compared."], "structure": {"cell": {"a": 9.89, "b": 9.683, "c": 4.942}, "sites": [["Ca", "4g", 0.245, 0, 0], ["Sn", "2c", 0.5, 0, 0.5], ["Bi", "2d", 0, 0, 0.5], ["Bi", "4f", 0.25, 0.25, 0.5], ["Bi", "4i", 0, 0.2586, 0]], "relaxed_in": "r²SCAN+rVV10", "before_relaxation": {"source": "a calculated one from the Alexandria database", "space_group": "Cmmm", "cell": {"a": 9.895, "b": 10.031, "c": 4.938}, "sites": [["Ca", "4g", 0.2491, 0, 0], ["Sn", "2c", 0.5, 0, 0.5], ["Bi", "2d", 0, 0, 0.5], ["Bi", "4f", 0.25, 0.25, 0.5], ["Bi", "4i", 0, 0.2548, 0]]}}, "values": {"formation_energy_eV_per_atom": -0.411, "energy_above_hull_meV_per_atom": 70, "cohesive_energy_eV_per_atom": 2.99, "band_gap_eV": 0.0, "states_at_fermi_level_per_eV_per_atom": 0.51, "unenhanced_sommerfeld_coefficient_mJ_per_K2_per_mol_of_atoms": 1.21, "density_g_per_cm3": 8.73, "volume_Å3_per_atom": 29.58, "magnetic_order": "none", "formation_energy_with_spin_orbit_eV_per_atom": -0.408, "band_gap_with_spin_orbit_eV": 0.0, "states_at_fermi_level_with_spin_orbit_per_eV_per_atom": 0.58, "dimensions_of_bonding": 3, "is_polar": false, "nearest_neighbours_Å": {"Sn–Bi": 3.4, "Ca–Bi": 3.44, "Bi–Bi": 3.46}, "neighbours": {"Ca": "10 Bi (2 at 3.44, 6 at 3.46 and 2 at 3.48 Å) and 2 Sn at 3.53 Å [cuboctahedron]", "Sn": "8 Bi (4 at 3.40 and 4 at 3.46 Å) and 4 Ca at 3.53 Å", "Bi1": "8 Bi (4 at 3.46 and 4 at 3.52 Å) and 4 Ca at 3.46 Å", "Bi2": "4 Ca at 3.46 Å, 6 Bi (2 at 3.46 and 4 at 3.50 Å) and 2 Sn at 3.46 Å [cuboctahedron]", "Bi3": "2 Sn at 3.40 Å, 4 Ca (2 at 3.44 and 2 at 3.48 Å) and 6 Bi (4 at 3.50 and 2 at 3.52 Å)"}, "lowest_mixture_of_other_formulas": [{"formula": "CaBi2", "space_group": "Cmcm", "share_of_atoms": 0.75, "formation_energy_eV_per_atom": -0.641, "structure_is_from": "the Materials Project"}, {"formula": "Bi", "share_of_atoms": 0.125}, {"formula": "Sn", "share_of_atoms": 0.125}], "energy_above_that_mixture_meV_per_atom": 70}, "notes_on_the_results": {"notes": ["The relaxed crystal is itself among the listed phases, one from Alexandria.", "No moments survive from a start with parallel spins."], "on_the_method": {"known_error": "On compounds with a large volume per atom in our tests, it missed measured formation enthalpies by 0.06 eV per atom and volumes by 1.7% on average. Its competing phases and elements may have used any of our builds. Put on one zero, their energies agreed within 0.13 meV per atom in nine of ten, but about one magnetic run in fifty ended in another state."}}, "run_times": {"relaxation_and_ground_state": ["The learned potential PET-MAD, first guess at the structure, which DFT may not use (8 atoms): 14 s on 4 vCPUs (Intel Xeon).", "r²SCAN+rVV10 single point, 4 runs (8 atoms): from 11 s (128 k-points, light settings) to 19 s (360 k-points) on 4 vCPUs (AMD EPYC), summing to 61 s.", "r²SCAN+rVV10 relaxation, 2 runs (8 atoms): 14 s (160 k-points, 7 steps) and 27 s (360 k-points, 8 steps) on 16 vCPUs (AMD EPYC).", "r²SCAN+rVV10 single point with band energies (8 atoms, 180 k-points, bands at 171 k-points): 9 s on 16 vCPUs (AMD EPYC).", "r²SCAN+rVV10 single point with density of states (8 atoms, 90 k-points, 720-point k-mesh for the density of states): 14 s on 16 vCPUs (AMD EPYC).", "r²SCAN+rVV10+SOC single point with density of states (8 atoms, 90 k-points, 720-point k-mesh for the density of states): 28 s on 16 vCPUs (AMD EPYC).", "Together these used 30 vCPU-minutes."]}}